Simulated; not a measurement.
{"formula": "La2RhPdGe4", "space_group": "Amm2", "property": "Bader charges", "method": {"name": "r²SCAN, with Bader's analysis of the density", "program": "our DFT code", "known_error": "In our tests on over 100 crystals, our DFT code's and VASP's mean charges of an element differed by 0.01 e in the median, and by about 0.3 e at most, in perchlorates, where our DFT code's match a calculation with all the electrons."}, "notes": ["Sites are numbered by element in the order of the structure's list, and are given only where an element's atoms differ by 0.05 e or more.", "A Bader charge is not an oxidation state: in a salt it's usually smaller, and in an alloy it also counts how the atoms share the space.", "Our own script averages the atoms' charges, and gives any maximum of the density on a bond between two like atoms of a non-metal or metalloid to those atoms.", "Electrons between the atoms, as in an electride, count as an atom's unless the density has a maximum there."], "values": {"mean_charges_e": {"La": 1.56, "Rh": -0.91, "Pd": -0.85, "Ge": -0.34}, "charges_of_unlike_sites_e": {"Ge1": -0.01, "Ge2": -0.64, "Ge3": -0.71, "Ge4": -0.01}, "mean_basin_volumes_Å3": {"La": 22.3, "Rh": 20.1, "Pd": 20.2, "Ge": 20.5}}, "structure": {"cell": {"a": 4.388, "b": 4.398, "c": 17.321}, "sites": [["La", "2a", 0, 0, 0], ["La", "2b", 0.5, 0, 0.2164], ["Rh", "2a", 0, 0, 0.7902], ["Pd", "2b", 0.5, 0, 0.4296], ["Ge", "2a", 0, 0, 0.3578], ["Ge", "2a", 0, 0, 0.6501], ["Ge", "2b", 0.5, 0, 0.5721], ["Ge", "2b", 0.5, 0, 0.8566]], "relaxed_in": "r²SCAN", "starting_structure": "a calculated one from the Open Quantum Materials Database"}, "ground_state": {"method": "r²SCAN", "program": "our DFT code", "energy_above_hull_meV_per_atom": 3, "magnetic_order": "none"}, "run_times": {"this_property": ["Our DFT code, r²SCAN single point with Bader charges (8 atoms, 512 k-points): 58 s on 4 vCPUs (AMD EPYC)."]}}